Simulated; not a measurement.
{"title": "On amorphous SiO₂ with 4.1 F per nm², SiCl₂(CH₃)₂ hands one Cl to one Si atom, and leaves with one of the surface's halogen atoms", "sort": "barrier of a ligand exchange", "process": "A model of a step in thermal atomic layer etching. Materials and reagents are varied systematically, so this pair needn't be a known or workable etch.", "equation": "F* + SiCl₂(CH₃)₂ → Cl* + SiFCl(CH₃)₂", "notation": "A star marks what is bound to the surface. Each gas is the one written molecule, though some would condense or form dimers, as those of Al and Ga do strongly.", "surface": "amorphous SiO₂ with 4.1 F per nm². The reacting atom is one of the top Si atoms, chosen for its bonds to F. It starts with 3 O and 1 F as neighbours, of which 1 F is terminal. Only paths that hand the ligand to that atom were searched.", "series": [{"series": "On fluorides and fluorinated surfaces, SiCl₂(CH₃)₂ hands one Cl to a metal atom, and leaves with one of the surface's halogen atoms", "what_changes": "the surface", "here": "amorphous SiO₂ with 4.1 F per nm²"}, {"series": "On amorphous SiO₂ with 4.1 F per nm², a reagent hands one Cl to one Si atom, and leaves with one of the surface's halogen atoms", "what_changes": "the reagent", "here": "SiCl₂(CH₃)₂"}, {"series": "On amorphous SiO₂ with 4.1 F per nm², a compound of Si hands one Cl to one Si atom, and leaves with one of the surface's halogen atoms", "what_changes": "the ligands that stay", "here": "SiCl₂(CH₃)₂"}], "method": {"slab": "The slab was cut from a glass that the learned potential PET-MAD-S 1.6 quenched from the melt, and that r²SCAN+rVV10 relaxed to zero stress. Its lower part is held, and the cut bonds there are capped with H or OH. That potential chose which silanols to condense, and annealed the top, and r²SCAN+rVV10 then chose among several forms. F took the place of every silanol's OH, and one Si bears two. A search with that potential then led to a lower form of its top, which DFT confirmed and relaxed. For this record DFT relaxed all but the 43 held atoms of the slab's 95 (Si₂₉H₆O₅₄F₆), in a periodic cell of 12.05 by 12.04 Å at 91° (1.45 nm²) that is 27.5 Å high.", "dft": "Plane-wave PAW DFT, with a cutoff of 570 eV (around which the plane waves fade out), the Γ point alone, Gaussian smearing of 0.02 eV and a dipole correction. Each gas is one molecule in a box, at the same cutoff. Structures were converged on r²SCAN+rVV10's own forces, to 0.03 eV/Å unless a doubt says otherwise, by our optimiser, in which a learned potential only chooses the next point. Each energy is then a single point with a search for lower electronic states, magnetic ones included. The values in HSE06-D3(BJ), rev-vdW-DF2, RPBE and ωB97M-V are such single points on r²SCAN+rVV10's structures, and not those methods' own minima or saddles. RPBE has no dispersion term, so can put a state that dispersion binds, as it does a large adsorbed molecule, far too high.", "search": "Paths were searched with the potential PET-MAD (PET-MAD-S 1.6, learned from r²SCAN without spin), with D3(BJ) added. From 2 choices of reacting atoms it relaxed 224 poses with the bonds half made, tried to climb from 32 of them to saddles, and drove the bonds from 20 other starts, and found 26 paths, repeats included. 4 of the lowest paths were then tried in DFT. The record gives one that runs downhill from the gas if there is one, and otherwise the lowest, preferring those without side reactions. Each saddle has a negative curvature in DFT, and was followed down on both sides. A lower path, or another reaction altogether, may exist. Any barrier between the gas and the path's start wasn't searched for in DFT. Where a path's products lie above its saddle, it was ranked mostly by their energy in the potential. The potential also searched for deeper bound states, from about 30 starts in which the ligand had already passed. By the potential, none was deep enough for its rise to the products to exceed the path's largest.", "clusters": "A value “on a cluster” is the slab's in ωB97M-V, plus the named method's less ωB97M-V's on C2H9Cl2FO3Si2, which is cut from each structure around the reacting atoms, with H on its 3 cut bonds. A gas is its own cluster. Those runs are the DFT code's, all-electron and scalar-relativistic, with the functionals in x2c-TZVPPall with added diffuse functions, and with no counterpoise correction. CCSD(T) is on restricted Hartree–Fock orbitals, with a frozen core and frozen natural orbitals, in x2c-TZVPPall, and MP2 adds the step to x2c-QZVPPall with diffuse functions, without extrapolating. Whatever the cluster leaves out, such as most of a molecule's binding by dispersion, stays the hybrid's. As a test of the cut, the change from r²SCAN+rVV10 to ωB97M-V in the barrier differs by 0.01 eV between cluster and slab, or 0% of that value.", "zero_point_terms": "They are harmonic, from the vibrations of 16 atoms at and around the reacting bonds, with all the others held.", "warnings": "The optimiser's points go through the program's interface for dynamics, which can warn of a trajectory's energy whenever the search jumps to an unrelated structure. A real change of electronic state at a given structure shows against its single point, and is then listed as a doubt."}, "known_errors": ["This sort missed our check against the temperatures at which chlorosilanes begin to exchange Cl for F on fluoride powders, which tests only an order. Over 14 cases, the path's highest point over the free reagent in r²SCAN+rVV10 put 16 of 22 like pairs (73%) in the measured order, where the mark was 75% and chance gives 50%. No other reagent or sort of surface was tested. Si(CH₃)₄, which doesn't react, lay above SiCl₄ on 5 of the 5 fluorides that have both values, where the mark was 5 of 6. No single step's measured barrier was found.", "A search with twice the effort and another seed led DFT to a highest saddle or a product over 0.1 eV lower in 8 of 28 repeated cases (by up to 1.19 eV), and to another sort of outcome in 3. On bare oxides alone, it found a lower one in 4 of 7. A finer k-mesh changed 14 cases' energies by 0.003 eV on average (0.4% of their mean size), and by at most 0.01.", "Molecules and crystals passed our check of the changes between like cases, against measured or tabulated enthalpies, which include the vibrations that these energies lack. r²SCAN+rVV10's mean errors, with their shares of the enthalpies' mean size, were 0.17 eV (5%) for 19 sublimations of halides, 0.10 eV (9%) for 13 gaseous dimers and adducts, 0.31 eV (33%) for 9 gas reactions that each exchange two to four F for Cl (half of it from InF₃ alone) and 0.33 eV (35%) for 4 reactions that form gaseous acetylacetonates. In the first two groups its values mostly lie above the enthalpies. On r²SCAN+rVV10's structures the four shares were 4, 8, 50 and 52% in HSE06-D3(BJ); 11, 10, 39 and 46% in rev-vdW-DF2; 43, 42, 41 and 53% in RPBE; 4, 5, 35 and 24% in ωB97M-V.", "Energies are electronic ones, extrapolated to no smearing, with no zero-point, thermal or entropy terms and no spin–orbit coupling. They hold for this slab and coverage, and the slab's size wasn't varied for this case."], "reacting_bonds": {"site_and_mechanism": "Si goes to a terminal F of the same Si atom", "bonds_to_form": ["Cl97–Si75", "Si96–F90"], "bonds_to_break": ["Si96–Cl97"], "bonds_free_to_break_or_stay": ["F90–Si75"]}, "outcome": "One saddle was found on the path.", "values": [{"quantity": "barrier", "definition": "The energy of the saddle less that of the adsorbed complex. The path itself starts 0.17 eV above the latter, and no barrier between those two was calculated.", "eV": {"r²SCAN+rVV10": 1.89, "CCSD(T) on a cluster": 2.11, "HSE06-D3(BJ)": 1.97, "rev-vdW-DF2": 1.8, "RPBE": 1.84, "ωB97M-V": 1.91}, "agreement": "The slab's 4 methods with dispersion span 0.17 eV, or 9% of r²SCAN+rVV10's value.", "zero_point_term_to_add_eV": {"r²SCAN+rVV10": -0.02}}, {"quantity": "saddle's energy from the gas", "definition": "The energy of the saddle less that of the reactants apart. It's negative where the saddle lies below the gas's level.", "eV": {"r²SCAN+rVV10": 1.34, "CCSD(T) on a cluster": 1.53, "HSE06-D3(BJ)": 1.32, "rev-vdW-DF2": 1.33, "RPBE": 2.27, "ωB97M-V": 1.32}, "agreement": "The slab's 4 methods with dispersion agree on the sign, and span 0.02 eV, or 1% of r²SCAN+rVV10's value. RPBE, without dispersion, has the same sign as r²SCAN+rVV10.", "zero_point_term_to_add_eV": {"r²SCAN+rVV10": 0.01}}, {"quantity": "reverse barrier", "definition": "The energy of the saddle less that of the path's end.", "eV": {"r²SCAN+rVV10": 1.52, "CCSD(T) on a cluster": 1.66, "HSE06-D3(BJ)": 1.51, "rev-vdW-DF2": 1.4, "RPBE": 1.62, "ωB97M-V": 1.52}, "agreement": "The slab's 4 methods with dispersion span 0.12 eV, or 8% of r²SCAN+rVV10's value.", "zero_point_term_to_add_eV": {"r²SCAN+rVV10": -0.01}}, {"quantity": "largest rise", "definition": "Each method's own largest rise from one state to a later one, between the reactants and the products, among the states that it calculated. In r²SCAN+rVV10 it's from the adsorbed complex to the saddle.", "eV": {"r²SCAN+rVV10": 1.89, "CCSD(T) on a cluster": 2.11, "HSE06-D3(BJ)": 1.97, "rev-vdW-DF2": 1.8, "RPBE": 2.27, "ωB97M-V": 1.91}, "agreement": "The slab's 4 methods with dispersion span 0.17 eV, or 9% of r²SCAN+rVV10's value.", "zero_point_term_to_add_eV": {"r²SCAN+rVV10": -0.02}}, {"quantity": "adsorption energy", "definition": "The energy of the adsorbed complex less that of the reactants apart. It's negative where the gas binds, before it reacts. Only places near the reacting sites were searched.", "eV": {"r²SCAN+rVV10": -0.55, "CCSD(T) on a cluster": -0.58, "HSE06-D3(BJ)": -0.65, "rev-vdW-DF2": -0.47, "RPBE": 0.44, "ωB97M-V": -0.59}, "agreement": "The slab's 4 methods with dispersion agree on the sign, and span 0.18 eV, or 33% of r²SCAN+rVV10's value. RPBE, without dispersion, has the opposite sign to r²SCAN+rVV10.", "zero_point_term_to_add_eV": {"r²SCAN+rVV10": 0.03}}, {"quantity": "reaction energy", "definition": "The energy of the products apart less that of the reactants apart. It's negative where the step releases energy. The surface after was relaxed from this path's end, and may not be in its lowest form.", "eV": {"r²SCAN+rVV10": 0.1, "CCSD(T) on a cluster": 0.12, "HSE06-D3(BJ)": 0.1, "rev-vdW-DF2": 0.1, "RPBE": 0.11, "ωB97M-V": 0.09}, "agreement": "The slab's 4 methods with dispersion agree on the sign, and span 0.01 eV. RPBE, without dispersion, has the same sign as r²SCAN+rVV10.", "zero_point_term_to_add_eV": {"r²SCAN+rVV10": -0.01}}, {"quantity": "reaction energy before anything leaves", "definition": "The energy of the path's end less that of the reactants apart.", "eV": {"r²SCAN+rVV10": -0.18, "CCSD(T) on a cluster": -0.13, "HSE06-D3(BJ)": -0.19, "rev-vdW-DF2": -0.07, "RPBE": 0.66, "ωB97M-V": -0.21}, "agreement": "The slab's 4 methods with dispersion agree on the sign, and span 0.14 eV, or 78% of r²SCAN+rVV10's value. RPBE, without dispersion, has the opposite sign to r²SCAN+rVV10.", "zero_point_term_to_add_eV": {"r²SCAN+rVV10": 0.02}}, {"quantity": "desorption energy of what leaves", "definition": "The energy of the products apart less that of the path's end. It includes the surface's relaxation afterwards, and no barrier to it was searched for.", "eV": {"r²SCAN+rVV10": 0.28, "CCSD(T) on a cluster": 0.26, "HSE06-D3(BJ)": 0.29, "rev-vdW-DF2": 0.16, "RPBE": -0.55, "ωB97M-V": 0.3}, "agreement": "The slab's 4 methods with dispersion agree on the sign, and span 0.14 eV, or 50% of r²SCAN+rVV10's value. RPBE, without dispersion, has the opposite sign to r²SCAN+rVV10.", "zero_point_term_to_add_eV": {"r²SCAN+rVV10": -0.03}}], "rate_constants": {"about": "log₁₀ of rates in s⁻¹ over one saddle at one site, by harmonic transition-state theory. Each takes its method's energies, and r²SCAN+rVV10's quantum vibrations of the atoms that the zero-point terms cover, with those under 50 cm⁻¹ raised to that. The spread is that of the methods with dispersion. It isn't the whole error, since tunnelling, other paths, anharmonic motion and the other atoms' entropy are left out. None is given where a barrier is too low for the theory, or from a molecule that the method binds by under 3kT. They haven't been checked against measurements, and aren't rates of growth or etching.", "tables": [{"of": "From the gas over the saddle. It's for a free site and an ideal gas at 1 Torr, and holds while adsorbed molecules mostly desorb again. None is given where they would mostly fill the site.", "rates": [{"celsius": 150, "log10_per_second": {"r²SCAN+rVV10": -16.6, "CCSD(T) on a cluster": -18.8, "HSE06-D3(BJ)": -16.3, "rev-vdW-DF2": -16.5, "RPBE": -27.7, "ωB97M-V": -16.3}, "spread_in_decades": 2.5}, {"celsius": 250, "log10_per_second": {"r²SCAN+rVV10": -13.4, "CCSD(T) on a cluster": -15.2, "HSE06-D3(BJ)": -13.2, "rev-vdW-DF2": -13.3, "RPBE": -22.4, "ωB97M-V": -13.1}, "spread_in_decades": 2.1}, {"celsius": 350, "log10_per_second": {"r²SCAN+rVV10": -11.2, "CCSD(T) on a cluster": -12.7, "HSE06-D3(BJ)": -11.0, "rev-vdW-DF2": -11.1, "RPBE": -18.7, "ωB97M-V": -11.0}, "spread_in_decades": 1.7}]}, {"of": "From the adsorbed complex over the saddle. The molecule can desorb instead, so this doesn't rank gases by how readily they react.", "rates": [{"celsius": 150, "log10_per_second": {"r²SCAN+rVV10": -10.6, "CCSD(T) on a cluster": -13.2, "HSE06-D3(BJ)": -11.6, "rev-vdW-DF2": -9.6, "RPBE": null, "ωB97M-V": -10.9}, "spread_in_decades": 3.6}, {"celsius": 250, "log10_per_second": {"r²SCAN+rVV10": -6.4, "CCSD(T) on a cluster": -8.5, "HSE06-D3(BJ)": -7.2, "rev-vdW-DF2": -5.5, "RPBE": null, "ωB97M-V": -6.6}, "spread_in_decades": 3.0}, {"celsius": 350, "log10_per_second": {"r²SCAN+rVV10": -3.5, "CCSD(T) on a cluster": -5.3, "HSE06-D3(BJ)": -4.2, "rev-vdW-DF2": -2.8, "RPBE": null, "ωB97M-V": -3.7}, "spread_in_decades": 2.5}]}, {"of": "Backwards from the path's end over the saddle. The molecule can desorb instead, so this doesn't rank gases by how readily they react.", "rates": [{"celsius": 150, "log10_per_second": {"r²SCAN+rVV10": -6.1, "CCSD(T) on a cluster": -7.8, "HSE06-D3(BJ)": -6.0, "rev-vdW-DF2": -4.6, "RPBE": null, "ωB97M-V": -6.1}, "spread_in_decades": 3.2}, {"celsius": 250, "log10_per_second": {"r²SCAN+rVV10": -2.7, "CCSD(T) on a cluster": -4.0, "HSE06-D3(BJ)": -2.6, "rev-vdW-DF2": null, "RPBE": null, "ωB97M-V": -2.7}}, {"celsius": 350, "log10_per_second": {"r²SCAN+rVV10": -0.3, "CCSD(T) on a cluster": -1.5, "HSE06-D3(BJ)": -0.3, "rev-vdW-DF2": null, "RPBE": null, "ωB97M-V": -0.4}}]}]}, "states": {"about": "All of these are r²SCAN+rVV10's, unless a key names another method. An atom's number is its place in the cell, and a bonded neighbour is any atom within about 1.3 times the sum of the covalent radii, which at a saddle can be a mere contact. Energies count from the surface before the step, with any arriving gas far away. An imaginary wavenumber is from DFT's curvature along a direction that the optimiser's model gave, so its size is a lower limit. A slab's gap and edges are those of the whole thin slab at its k-points, surface states and underside included, so they aren't the material's own. Where a molecule has no bound empty level, its LUMO is a state of its box. The dipole is the whole cell's, and is positive where its positive end is on top.", "in_order": [{"state": "the surface before the step", "is": "a minimum", "lengths_Å": {"F90–Si75": 1.56}, "bonded_neighbours_Å": {"Si75": "F90 1.56, O89 1.61, O80 1.61, O73 1.61", "F90": "Si75 1.56"}, "bader_charges_e": {"Si75": 3.37, "F90": -0.85}, "gap_eV": {"r²SCAN+rVV10": 6.57, "HSE06-D3(BJ)": 7.71}, "band_edges_from_the_vacuum_eV": {"r²SCAN+rVV10": {"highest_filled": -9.01, "lowest_empty": -2.44}, "HSE06-D3(BJ)": {"highest_filled": -9.99, "lowest_empty": -2.28}}, "dipole_e_Å": -1.03}, {"state": "the arriving gas", "is": "a molecule of SiC₂H₆Cl₂", "lengths_Å": {"Si96–Cl97": 2.06}, "bonded_neighbours_Å": {"Si96": "C99 1.85, C103 1.85, Cl97 2.06, Cl98 2.06", "Cl97": "Si96 2.06"}, "bader_charges_e": {"Si96": 2.97, "Cl97": -0.79}, "homo_lumo_gap_eV": {"r²SCAN+rVV10": 7.34, "HSE06-D3(BJ)": 7.61}}, {"state": "the adsorbed complex", "is": "a minimum off the path, the lowest that was found with the gas whole, which may lie at another site", "energy_eV": -0.55, "lengths_Å": {"Si96–Cl97": 2.06, "Cl97–F93": 3.04, "H106–F94": 2.39}, "bonded_neighbours_Å": {"F93": "Si72 1.57", "F94": "Si74 1.57", "Si96": "C99 1.84, C103 1.85, Cl97 2.06, Cl98 2.07", "Cl97": "Si96 2.06", "H106": "C103 1.09"}, "bader_charges_e": {"F93": -0.86, "F94": -0.86, "Si96": 2.96, "Cl97": -0.78, "H106": 0.03, "sum over the atoms from the gas": 0.03}, "gap_eV": {"r²SCAN+rVV10": 5.53, "HSE06-D3(BJ)": 6.31}, "dipole_e_Å": -0.83}, {"state": "the path's start", "is": "a minimum", "energy_eV": -0.38, "lengths_Å": {"Cl97–Si75": 3.8, "Si96–F90": 4.02, "Si96–Cl97": 2.06, "F90–Si75": 1.57}}, {"state": "the saddle", "is": "a saddle", "energy_eV": 1.34, "lengths_Å": {"Cl97–Si75": 2.15, "Si96–F90": 1.9, "Si96–Cl97": 2.42, "F90–Si75": 1.92}, "angles_deg": {"Si96–Cl97–Si75": 92, "F90–Si75–Cl97": 76, "Cl97–Si96–F90": 70, "Si75–F90–Si96": 119}, "imaginary_wavenumber_per_cm": 118, "bonded_neighbours_Å": {"Si75": "O89 1.62, O73 1.63, O80 1.66, F90 1.92, Cl97 2.15", "F90": "Si96 1.90, Si75 1.92", "Si96": "C99 1.84, C103 1.85, F90 1.90, Cl98 2.11, Cl97 2.42", "Cl97": "Si75 2.15, Si96 2.42"}, "bader_charges_e": {"Si75": 3.32, "F90": -0.9, "Si96": 2.95, "Cl97": -0.74}, "gap_eV": {"r²SCAN+rVV10": 5.51, "HSE06-D3(BJ)": 6.34}, "dipole_e_Å": -0.97}, {"state": "the path's end", "is": "a minimum", "energy_eV": -0.18, "lengths_Å": {"Cl97–Si75": 2.01, "Si96–F90": 1.61, "Si96–Cl97": 3.61, "F90–Si75": 3.25}, "bonded_neighbours_Å": {"Si75": "O89 1.61, O73 1.62, O80 1.62, Cl97 2.01", "F90": "Si96 1.61", "Si96": "F90 1.61, C99 1.84, C103 1.85, Cl98 2.06", "Cl97": "Si75 2.01"}, "bader_charges_e": {"Si75": 3.31, "F90": -0.88, "Si96": 3.07, "Cl97": -0.77}, "gap_eV": {"r²SCAN+rVV10": 5.35, "HSE06-D3(BJ)": 6.18}, "dipole_e_Å": -0.94}, {"state": "the surface after the step", "is": "a minimum", "lengths_Å": {"Cl97–Si75": 2.01}, "bonded_neighbours_Å": {"Si75": "O89 1.61, O80 1.62, O73 1.62, Cl97 2.01", "Cl97": "Si75 2.01"}, "bader_charges_e": {"Si75": 3.3, "Cl97": -0.77}, "gap_eV": {"r²SCAN+rVV10": 6.57, "HSE06-D3(BJ)": 7.49}, "band_edges_from_the_vacuum_eV": {"r²SCAN+rVV10": {"highest_filled": -8.92, "lowest_empty": -2.35}, "HSE06-D3(BJ)": {"highest_filled": -9.68, "lowest_empty": -2.19}}, "dipole_e_Å": -0.96}, {"state": "the leaving gas", "is": "a molecule of SiC₂H₆ClF", "lengths_Å": {"Si96–F90": 1.6}, "bonded_neighbours_Å": {"F90": "Si96 1.60", "Si96": "F90 1.60, C103 1.84, C99 1.84, Cl98 2.06"}, "bader_charges_e": {"F90": -0.87, "Si96": 3.08}, "homo_lumo_gap_eV": {"r²SCAN+rVV10": 7.42, "HSE06-D3(BJ)": 7.71}}]}, "structures": {"about": "Positions in Å of the reacting groups and the atoms that hold them, with the vacuum along +z. The minima and saddles are r²SCAN+rVV10's. The slab is periodic in its plane, so two bonded atoms may be printed a cell apart.", "the path's start": "O73 2.70 8.69 15.09; Si75 1.76 7.46 15.52; O80 0.31 8.01 15.95; O89 1.60 6.40 14.31; F90 2.42 6.74 16.74; Si96 1.82 2.79 17.18; Cl97 0.34 4.09 16.57; Cl98 1.07 1.67 18.73; C99 3.29 3.74 17.75; H100 3.03 4.41 18.58; H101 4.07 3.06 18.09; H102 3.69 4.36 16.94; C103 2.19 1.66 15.76; H104 1.29 1.13 15.45; H105 2.58 2.23 14.92; H106 2.94 0.92 16.06", "the saddle": "O73 2.78 8.65 15.18; Si75 1.89 7.32 15.50; O80 0.46 8.03 15.96; O89 1.33 6.40 14.28; F90 3.52 6.32 15.31; Si96 3.91 4.95 16.57; Cl97 2.09 6.32 17.39; Cl98 3.66 3.88 18.37; C99 5.61 5.64 16.77; H100 5.58 6.54 17.38; H101 6.24 4.91 17.28; H102 6.04 5.90 15.80; C103 3.43 3.68 15.32; H104 2.34 3.64 15.23; H105 3.83 3.93 14.33; H106 3.78 2.70 15.63", "the path's end": "O73 2.96 8.44 15.29; Si75 1.79 7.37 15.60; O80 0.40 8.15 15.90; O89 1.56 6.40 14.33; F90 4.72 5.98 15.60; Si96 5.69 5.73 16.86; Cl97 2.15 6.29 17.25; Cl98 5.52 7.33 18.16; C99 7.41 5.73 16.18; H100 7.67 6.74 15.88; H101 8.14 5.38 16.91; H102 7.46 5.08 15.30; C103 5.09 4.23 17.76; H104 4.25 4.49 18.40; H105 4.78 3.46 17.06; H106 5.89 3.82 18.38"}, "notes_on_the_results": {"doubts": ["This is one patch of 1.5 nm² of one glass, whose sites differ from each other and from other patches'. It has strained small rings, and hollows about 5 Å deep. Its highest filled level lies at its back."]}, "run_times": ["search for a molecule's low forms with the learned potential OrbMol-v2, 2 runs (11 atoms): 19 s each on 8 vCPUs (AMD EPYC).", "search for the step's paths with the learned potential PET-MAD and D3(BJ) (106 atoms): 2,022 s on 16 vCPUs (Intel Xeon).", "r²SCAN+rVV10 relaxation, with the learned potential PET-MAD choosing the steps, 8 runs (95 to 106 atoms): 51 to 239 s each on 16 vCPUs (AMD EPYC, Intel Xeon).", "r²SCAN+rVV10 single point, with a search for lower electronic states, 11 runs (95 to 106 atoms): 45 to 135 s each on 16 vCPUs (AMD EPYC, Intel Xeon).", "r²SCAN+rVV10 relaxation of a molecule in the DFT code, with the learned potential PET-MAD choosing the steps, 3 runs (11 atoms): 19 to 30 s each on 8 vCPUs (AMD EPYC).", "r²SCAN+rVV10 single point of a molecule in the DFT code, with a search for lower electronic states, 5 runs (11 atoms): 28 to 40 s each on 8 vCPUs (AMD EPYC).", "r²SCAN+rVV10 search for saddles and their ends in the DFT code, with the learned potential PET-MAD choosing the steps (106 atoms): 722 s on 16 vCPUs (AMD EPYC).", "rev-vdW-DF2 single point of a molecule in the DFT code, with a search for lower electronic states, 4 runs (11 atoms): 26 to 101 s each on 8 vCPUs (AMD EPYC, Intel Xeon).", "RPBE single point of a molecule in the DFT code, with a search for lower electronic states, 4 runs (11 atoms): 14 to 50 s each on 8 vCPUs (AMD EPYC, Intel Xeon).", "HSE06-D3(BJ) single point of a molecule in the DFT code, with a search for lower electronic states, 4 runs (11 atoms): 33 to 120 s each on 8 vCPUs (AMD EPYC, Intel Xeon).", "ωB97M-V single point of a molecule in the DFT code, with a search for lower electronic states, 2 runs (11 atoms): 112 to 258 s each on 8 vCPUs (AMD EPYC, Intel Xeon).", "rev-vdW-DF2 single point, with a search for lower electronic states, 3 runs (95 atoms): 32 to 65 s each on 16 vCPUs (AMD EPYC).", "RPBE single point, with a search for lower electronic states, 3 runs (95 atoms): 28 to 64 s each on 16 vCPUs (AMD EPYC, Intel Xeon).", "HSE06-D3(BJ) single point, with a search for lower electronic states, 2 runs (95 atoms): 13 s each on one H200.", "ωB97M-V single point, with a search for lower electronic states, 2 runs (95 atoms): 22 to 24 s each on one H200.", "rev-vdW-DF2 single points on 4 structures in the DFT code, with a search for lower electronic states (106 atoms): 214 s on 16 vCPUs (AMD EPYC).", "RPBE single points on 4 structures in the DFT code, with a search for lower electronic states (106 atoms): 100 s on 16 vCPUs (AMD EPYC).", "HSE06-D3(BJ) single points on 4 structures in the DFT code, with a search for lower electronic states (106 atoms): 829 s on 16 vCPUs (AMD EPYC).", "ωB97M-V single points on 4 structures in the DFT code, with a search for lower electronic states (106 atoms): 1,798 s on 16 vCPUs (AMD EPYC).", "r²SCAN+rVV10 force constants by finite differences in the DFT code, 5 runs (95 to 106 atoms): 213 to 2,740 s each on 16 vCPUs (AMD EPYC, Intel Xeon).", "r²SCAN+rVV10 force constants by finite differences in the DFT code, 2 runs (11 atoms): 260 to 1,058 s each on 8 vCPUs (AMD EPYC, Intel Xeon).", "search for bound states with the learned potential PET-MAD and D3(BJ) (106 atoms): 224 s on 16 vCPUs (Intel Xeon).", "search for low forms with the learned potential PET-MAD and D3(BJ) (95 atoms): 920 s on 16 vCPUs (Intel Xeon).", "HSE06-D3(BJ) single point, with a search for lower electronic states (95 atoms): 477 s on 16 vCPUs (Intel Xeon).", "ωB97M-V single point, with a search for lower electronic states (95 atoms): 462 s on 16 vCPUs (AMD EPYC).", "r²SCAN+rVV10 relaxation of a molecule in the DFT code, with the learned potential OrbMol-v2 choosing the steps, 2 runs (11 atoms): 19 to 20 s each on 16 vCPUs (AMD EPYC).", "a run of the DFT code that needed more memory, 2 runs (11 atoms): 52 to 53 s each on 8 vCPUs (AMD EPYC).", "ωB97M-V single point of a molecule in the DFT code, with a search for lower electronic states, 2 runs (11 atoms): 19 to 21 s each on one H200.", "single points of a molecule or a capped cluster in HSE06-D3(BJ), ωB97M-V, r²SCAN+rVV10, in a triple-zeta basis, in the DFT code, 7 runs (8 to 19 atoms): 7 to 30 s each on 8 vCPUs (AMD EPYC 9755, Intel Xeon).", "CCSD(T) of a molecule or a capped cluster in a triple-zeta basis, with MP2 in a quadruple-zeta one, in the DFT code, 4 runs (8 to 11 atoms): 15 to 62 s each on 8 vCPUs (AMD EPYC, AMD EPYC 9755, Intel Xeon).", "CCSD(T) of a molecule or a capped cluster in a triple-zeta basis, with MP2 in a quadruple-zeta one, in the DFT code, 3 runs (19 atoms): 52 to 94 s each on 32 vCPUs (Intel Xeon)."]}